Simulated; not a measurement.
{"formula": "C15H16O5", "space_group": "P-1", "property": "Bader charges", "method": {"name": "r²SCAN+rVV10, with Bader's analysis of the density", "program": "our DFT code", "known_error": "In our tests on over 100 crystals, our DFT code's and VASP's mean charges of an element differed by 0.01 e in the median, and by about 0.3 e at most, in perchlorates, where our DFT code's match a calculation with all the electrons."}, "notes": ["Sites are numbered by element in the order of the structure's list, and are given only where an element's atoms differ by 0.05 e or more.", "A Bader charge is not an oxidation state: in a salt it's usually smaller, and in an alloy it also counts how the atoms share the space.", "Our own script averages the atoms' charges, and gives any maximum of the density on a bond between two like atoms of a non-metal or metalloid to those atoms.", "The remaining notes are on the crystal's structure and ground state.", "In a crystal of molecules, the gap in r²SCAN+rVV10 was typically 35 to 45% narrower than by G₀W₀ in our tests."], "values": {"mean_charges_e": {"C": 0.34, "H": 0.06, "O": -1.18}, "charges_of_unlike_sites_e": {"C1": 0.03, "C2": 0.01, "C3": -0.03, "C4": 1.46, "C5": 0.42, "C6": -0.07, "C7": 0.44, "C8": -0.02, "C9": 0.57, "C10": 0.01, "C11": 0.02, "C12": 0.51, "C13": 0.04, "C14": -0.01, "C15": 1.63, "H1": 0.01, "H2": 0.02, "H3": 0.03, "H4": 0.06, "H5": 0.05, "H6": -0.01, "H7": 0.08, "H8": 0.09, "H9": 0.06, "H10": 0.01, "H11": 0.04, "H12": 0.08, "H13": 0.15, "H14": 0.09, "H15": 0.04, "H16": 0.08, "O1": -1.15, "O2": -1.25, "O3": -1.13, "O4": -1.15, "O5": -1.24}, "mean_basin_volumes_Å3": {"C": 8.6, "H": 6.5, "O": 15.7}}, "structure": {"cell": {"a": 7.13, "b": 8.935, "c": 10.482, "alpha": 95.27, "beta": 89.62, "gamma": 107.54}, "sites": [["C", "2i", 0.0045, 0.1792, 0.2097], ["C", "2i", 0.0069, 0.6967, 0.426], ["C", "2i", 0.0261, 0.2387, 0.8682], ["C", "2i", 0.0329, 0.336, 0.1779], ["C", "2i", 0.0578, 0.1421, 0.7476], ["C", "2i", 0.1306, 0.9846, 0.2955], ["C", "2i", 0.1406, 0.2401, 0.6367], ["C", "2i", 0.1583, 0.1341, 0.2703], ["C", "2i", 0.1795, 0.9302, 0.8099], ["C", "2i", 0.1835, 0.8349, 0.4746], ["C", "2i", 0.2784, 0.9298, 0.3639], ["C", "2i", 0.307, 0.7406, 0.8931], ["C", "2i", 0.3388, 0.8898, 0.8611], ["C", "2i", 0.4529, 0.6786, 0.9519], ["C", "2i", 0.4691, 0.3954, 0.6128], ["H", "2i", 0.0314, 0.8411, 0.0582], ["H", "2i", 0.0651, 0.3693, 0.495], ["H", "2i", 0.0529, 0.6149, 0.3576], ["H", "2i", 0.0785, 0.6976, 0.1495], ["H", "2i", 0.1638, 0.3253, 0.9024], ["H", "2i", 0.1341, 0.9114, 0.5457], ["H", "2i", 0.1919, 0.1657, 0.565], ["H", "2i", 0.2945, 0.2246, 0.2994], ["H", "2i", 0.2906, 0.792, 0.5214], ["H", "2i", 0.3379, 0.8537, 0.2975], ["H", "2i", 0.4017, 0.0319, 0.3978], ["H", "2i", 0.3953, 0.6279, 0.0406], ["H", "2i", 0.4099, 0.5112, 0.3382], ["H", "2i", 0.4823, 0.976, 0.8753], ["H", "2i", 0.4086, 0.2284, 0.028], ["H", "2i", 0.4808, 0.5847, 0.8874], ["O", "2i", 0.1295, 0.632, 0.8742], ["O", "2i", 0.1835, 0.4471, 0.1908], ["O", "2i", 0.2183, 0.0773, 0.7788], ["O", "2i", 0.3103, 0.3672, 0.6858], ["O", "2i", 0.4785, 0.3266, 0.5093]], "relaxed_in": "r²SCAN+rVV10", "starting_structure": "a measured one from the Crystallography Open Database"}, "ground_state": {"method": "r²SCAN+rVV10", "program": "our DFT code", "energy_above_hull_meV_per_atom": 198, "magnetic_order": "none"}, "notes_on_the_results": {"notes": ["The basins leave out 2% of the cell, where the density is under 0.001 electrons per bohr³.", "The remaining notes are on the crystal's structure and ground state.", "Its volume ends 8% smaller than in the measured structure from which it began. The calculation leaves out thermal and zero-point expansion."]}, "run_times": {"this_property": ["Our DFT code, r²SCAN+rVV10 single point with Bader charges (72 atoms, 72 k-points): 54 s on 16 vCPUs (Intel Xeon)."]}}